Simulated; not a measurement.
{"formula": "ZrTiCuIn", "space_group": "P4mm", "property": "electric field gradients and quadrupole couplings", "method": {"name": "r²SCAN", "program": "dft", "known_error": "In our tests on 74 crystals, none a known magnet or with a U, 83 quadrupole couplings lay typically 10% from the measured ones, but small ones can be far off, and in four salts with nearly degenerate d orbitals Fe's Mössbauer splittings were mostly 1.6 to 3 times too large."}, "notes": ["The gradients are for atoms at rest. Vzz is the tensor's principal value of largest size. A coupling is the size of eQVzz/h, for the isotope's tabulated quadrupole moment Q (Stone, IAEA, INDC(NDS)-0833, 2021).", "Spin–orbit coupling is left out, which can move the gradients at and beside In. In our tests it moved some heavy elements' by next to nothing, and Bi's in Bi₂Se₃ by over half.", "The gradients are those of the magnetic state, whose order, uneven filling of the orbitals or slight distortion can give a site a gradient or an asymmetry that the structure's symmetry forbids. Where it makes a site's atoms differ, the largest is given. An NQR line leaves out the hyperfine field of that order, which would split it.", "The remaining notes are on the crystal's structure and ground state.", "r²SCAN can give a metal moments that are too large, or that the real one lacks, and can choose the wrong order."], "caution": "Some of these results are doubtful; see the notes after them.", "structure": {"cell": {"a": 3.142, "c": 7.375}, "sites": [["Zr", "1a", 0, 0, 0], ["Ti", "1a", 0, 0, 0.4337], ["Cu", "1b", 0.5, 0.5, 0.2425], ["In", "1b", 0.5, 0.5, 0.7042]], "relaxed_in": "r²SCAN", "starting_structure": "a calculated one from the Alexandria database"}, "values": {"sites": {"Zr": {"Vzz_1e21_V_per_m2": 1.06, "asymmetry": 0.0, "isotope": "91Zr", "quadrupole_coupling_size_MHz": 4.51, "highest_NQR_line_MHz": 1.35}, "Ti": {"Vzz_1e21_V_per_m2": 0.98, "asymmetry": 0.0, "isotope": "49Ti", "quadrupole_coupling_size_MHz": 5.84, "highest_NQR_line_MHz": 1.25}, "Cu": {"Vzz_1e21_V_per_m2": 1.71, "asymmetry": 0.0, "Vzz_axis": "along c", "isotope": "63Cu", "quadrupole_coupling_size_MHz": 9.09, "highest_NQR_line_MHz": 4.54}, "In": {"Vzz_1e21_V_per_m2": -8.67, "asymmetry": 0.0, "isotope": "115In", "quadrupole_coupling_size_MHz": 162, "highest_NQR_line_MHz": 27.0}}}, "ground_state": {"method": "r²SCAN", "program": "dft", "energy_above_hull_meV_per_atom": 96, "magnetic_order": "antiferromagnetic"}, "notes_on_the_results": {"notes": ["By Löwdin's projections, Cu's d orbitals hold 9.65 electrons, and dxy + dx²−y² − (dxz + dyz)/2 − dz² is −0.01, with z along the axis of Vzz. These counts move charge from anions to cations, so they compare only between sites with like neighbours, and to about 0.03 electron. A positive imbalance makes Vzz more positive, but uneven p orbitals, which aren't counted, often outweigh it.", "At Zr, Ti and In, a coarser mesh of k-points may change the gradient by up to a quarter, or by 0.04 × 10²¹ V/m² where it is small."]}, "run_times": {"this_property": ["r²SCAN single point with electric field gradients, 2 runs (8 atoms, spin-polarised): 54 s (1,176 k-points) and 62 s (2,704 k-points) on 16 vCPUs.", "r²SCAN single point (8 atoms, 1,452 k-points, spin-polarised): 50 s on 16 vCPUs (Intel Xeon).", "Together these used 44 vCPU-minutes."]}}